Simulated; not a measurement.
{"formula": "Tl3InSn3S8", "space_group": "R-3m", "property": "relaxed structure and formation energy", "method": {"name": "r²SCAN+rVV10", "program": "our DFT code"}, "notes": ["A learned potential took the relaxation's first steps, and DFT finished it. No distortion of lower symmetry was looked for, except any that an order of spins or orbitals brings, so the crystal may be unstable against one.", "The values with spin–orbit coupling rest on a further run, with no atom moved. All the others leave it out. In our tests on six compounds, our DFT code and VASP differed by 0.01 eV per atom on average in the coupling's effect on the formation energy.", "The hull is built from a list of measured and predicted phases of these elements, in the same method. Most of those were relaxed by a learned potential and then loosely by DFT, which in a few left the potential's cell as it was.", "Without spin–orbit coupling, which lowers free atoms of Tl, Pb, Bi and Po, the cohesive energy is too high.", "The states at the Fermi level are averaged over about 0.1 eV.", "A label such as S1 counts that element's sites, in the structure's order.", "The formation energy is relative to hcp Tl, fcc In, grey Sn and orthorhombic S₈.", "Our list of phases has no other structure of this formula, so none was compared."], "structure": {"cell": {"a": 7.601, "c": 22.556}, "sites": [["Tl", "9d", 0.5, 0, 0.5], ["In", "3a", 0, 0, 0], ["Sn", "9e", 0.5, 0, 0], ["S", "6c", 0, 0, 0.2663], ["S", "18h", 0.1661, 0.8339, 0.0656]], "relaxed_in": "r²SCAN+rVV10", "before_relaxation": {"source": "a calculated one from the Alexandria database", "space_group": "R-3m", "cell": {"a": 7.718, "c": 22.872}, "sites": [["Tl", "9d", 0.5, 0, 0.5], ["In", "3a", 0, 0, 0], ["Sn", "9e", 0.5, 0, 0], ["S", "6c", 0, 0, 0.2667], ["S", "18h", 0.1656, 0.8344, 0.0649]]}}, "values": {"formation_energy_eV_per_atom": -0.524, "energy_above_hull_meV_per_atom": 49, "cohesive_energy_eV_per_atom": 3.5, "band_gap_eV": 0.0, "states_at_fermi_level_per_eV_per_atom": 0.52, "unenhanced_sommerfeld_coefficient_mJ_per_K2_per_mol_of_atoms": 1.22, "density_g_per_cm3": 5.92, "volume_Å3_per_atom": 25.08, "magnetic_order": "none", "formation_energy_with_spin_orbit_eV_per_atom": -0.494, "band_gap_with_spin_orbit_eV": 0.0, "states_at_fermi_level_with_spin_orbit_per_eV_per_atom": 0.52, "dimensions_of_bonding": 3, "is_polar": false, "nearest_neighbours_Å": {"In–S": 2.64, "Sn–S": 2.65, "Tl–S": 3.14}, "neighbours": {"Tl": "6 S (2 at 3.14 and 4 at 3.16 Å)", "In": "6 S at 2.64 Å [InS₆ octahedron]", "Sn": "6 S (4 at 2.65 and 2 at 2.66 Å) [SnS₆ octahedron]", "S1": "3 Sn at 2.66 Å and 3 Tl at 3.14 Å", "S2": "1 In at 2.64 Å, 2 Sn at 2.65 Å and 2 Tl at 3.16 Å"}, "shortest_distances_of_other_pairs_Å": {"Tl–Tl": 3.8, "In–Sn": 3.8, "Sn–Sn": 3.8}, "lowest_mixture_of_other_formulas": [{"formula": "Tl2SnS3", "space_group": "Pnma", "share_of_atoms": 0.4, "formation_energy_eV_per_atom": -0.519, "structure_is_from": "our own calculations"}, {"formula": "Sn2S3", "space_group": "Pnma", "share_of_atoms": 0.333, "formation_energy_eV_per_atom": -0.523, "structure_is_from": "the Materials Project"}, {"formula": "TlInS2", "space_group": "P6_3/mmc", "share_of_atoms": 0.267, "formation_energy_eV_per_atom": -0.714, "structure_is_from": "the Materials Project"}], "energy_above_that_mixture_meV_per_atom": 49}, "notes_on_the_results": {"notes": ["Through its 6 S, Tl shares edges with 4 Tl, 2 In and 4 Sn, and corners with 6 Sn. Through its 6 S, In shares edges with 6 Tl and 6 Sn. Through its 6 S, Sn shares edges with 4 Tl, 2 In and 4 Sn, and corners with 6 Tl.", "The Tl₂SnS₃ in the mixture lies 18 meV per atom below a measured form, which is in space group C2/m (COD 1540278).", "No lower state came from starting with parallel or opposed spins."], "on_the_method": {"known_error": "On compounds with a large volume per atom in our tests, it missed measured formation enthalpies by 0.06 eV per atom and volumes by 1.7% on average. Its competing phases and elements may have used any of our builds. Put on one zero, their energies agreed within 0.13 meV per atom in nine of ten, but about one magnetic run in fifty ended in another state."}}, "run_times": {"relaxation_and_ground_state": ["The learned potential PET-MAD, first guess at the structure, which DFT may not use (15 atoms): 11 s on 4 vCPUs (AMD EPYC).", "Our DFT code, r²SCAN+rVV10 single point, 3 runs (15 atoms): from 15 s (108 k-points, light settings) to 19 s (25 k-points, spin-polarised) on 4 vCPUs (Intel Xeon), summing to 50 s.", "Our DFT code, r²SCAN+rVV10 single point, 5 runs (spin-polarised, light settings): from 10 s (15 atoms, 108 k-points) to 63 s (30 atoms, 54 k-points) on 16 vCPUs (Intel Xeon), summing to 2.0 min.", "Our DFT code, r²SCAN+rVV10 relaxation, 2 runs (15 atoms): 11 s (100 k-points, 6 steps) and 16 s (245 k-points, 3 steps) on 16 vCPUs (Intel Xeon).", "Our DFT code, r²SCAN+rVV10 single point with band energies (15 atoms, 5×5×5 k-mesh, bands at 90 k-points): 15 s on 16 vCPUs (Intel Xeon).", "Our DFT code, r²SCAN+rVV10 single point with density of states (15 atoms, 4×4×4 k-mesh, 8×8×8 k-mesh for the density of states): 13 s on 16 vCPUs (Intel Xeon).", "Our DFT code, r²SCAN+rVV10+SOC single point with density of states (15 atoms, 4×4×4 k-mesh, 8×8×8 k-mesh for the density of states): 35 s on 16 vCPUs (Intel Xeon).", "Together these used 60 vCPU-minutes."]}}